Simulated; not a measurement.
{"formula": "Ni3Te2Se4", "space_group": "C2/m", "property": "altermagnetism and spin splitting", "method": {"name": "r²SCAN", "program": "dft", "known_error": "Its classing of a given order agreed with a second analysis for all 137 antiferromagnets in our tests, so it is as sure as the calculated order and structure."}, "notes": ["The values leave out spin–orbit coupling.", "The remaining notes are on the crystal's structure and ground state.", "Without a U, r²SCAN can turn an insulating sulfide or selenide with moments into a metal, as r²SCAN did GaV₄S₈ in our tests, though most such metals had no gap in HSE06 either.", "r²SCAN can give a metal moments that are too large, or that the real one lacks, and can choose the wrong order."], "values": {"is_altermagnet": false, "largest_spin_moment_within_a_sphere_μB": 1.02}, "structure": {"cell": {"a": 18.99, "b": 3.717, "c": 4.999, "beta": 89.78}, "sites": [["Ni", "2a", 0, 0, 0], ["Ni", "4i", 0.3468, 0, 0.4716], ["Te", "4i", 0.2117, 0, 0.2526], ["Se", "4i", 0.1185, 0, 0.8097], ["Se", "4i", 0.4609, 0, 0.695]], "relaxed_in": "r²SCAN", "starting_structure": "a calculated one from the Open Quantum Materials Database"}, "ground_state": {"method": "r²SCAN", "program": "dft", "energy_above_hull_meV_per_atom": 24, "magnetic_order": "antiferromagnetic"}, "notes_on_the_results": {"notes": ["In the calculated order, spins are parallel out to 3.72 Å, and opposed in all of the Ni2–Ni2 pairs at 4.13 Å and in none of the Ni1–Ni2 pairs at 4.17 Å. An element's sites are numbered as they come in the structure. The real crystal's pattern can be another.", "It isn't an altermagnet, since a translation takes one spin's atoms to the other's, which makes the two spins' bands the same at every k-point. None of the orders that were searched is one."]}}